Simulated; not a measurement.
{"property": "adsorption energy", "adsorbate": "SiCl4", "adsorbate_name": "silicon tetrachloride", "adsorbate_formula": "Cl4Si", "surface": "bare W(110)", "series": ["Adsorption of the chlorosilanes on bare W(110), changing the number of Cl", "Adsorption of the methylchlorosilanes on bare W(110), changing the number of Cl", "Adsorption of the compounds SiX4 on bare W(110), changing the ligands", "Adsorption of the compounds MCl4 on bare W(110), changing the central atom M", "Adsorption of SiCl4 on the close-packed faces of bare metals, changing the metal", "Adsorption of SiCl4 on the metals, nitrides and oxides that meet in selective deposition, changing the surface"], "definition": "The energy of the slab with one adsorbate, less those of the relaxed clean slab and the free adsorbate, so that a negative one means binding. It has no zero-point, thermal or spin–orbit term.", "method": "Plane-wave PAW DFT, with a dipole correction and Gaussian smearing of 0.2 eV, extrapolated to none. r²SCAN+rVV10 relaxed the slabs at a cutoff of 570 eV with a Γ-centred 3×3 mesh. rev-vdW-DF2 and vdW-DF2 each relaxed the lowest structure and its references again, with no search of its own (so a looser form may be lower in it) and with the slab scaled to its own lattice, at 510 eV (570 for vdW-DF2). The free adsorbate is in a box, at Γ with 0.01 eV of smearing. The DFT code's cutoffs are the middle of a smooth edge, and its single points have its search for lower electronic states. The slab's runs have no spin.", "slab": "The slab was cut from the bulk crystal, with 4 atomic layers. The lowest 2 are held at the bulk's places. Its cell has 64 W, and one adsorbate on one side, which is 0.88 per nm².", "search": "The learned potential PET-MAD with D3 and another learned potential proposed poses from 208 starts and 64 further moves. DFT took a few steps in 11 trials, and went on to relax 5. The search was for the whole molecule, and didn't look for its reactions, whose products may lie much lower. Starts were put in contact, so a barrier may lie between the gas and a structure here.", "known_errors": "Against 16 measured energies of NH₃ and small organic molecules on Cu, Ag, Au and Pt, r²SCAN+rVV10 failed our check. It missed them by 0.22 eV on average (31% of their mean), always binding too strongly, and changes between like cases by 0.22 eV (42%). The other methods' errors in the energies were 11% in rev-vdW-DF2, 34% in vdW-DF2 and 55% in RPBE (4 cases). None of those adsorbates had Cl or Si. Against the RPA on its own structures, on Cu, Ru, Mo and TiN, r²SCAN+rVV10 bound molecules more strongly by 0.42 eV on average (44%, in 38 cases), and atoms and radicals by 0.45 eV (12%, in 17). rev-vdW-DF2 did so by 21% and 13%. In 70 random cases, two searches that were at least as thorough as this one differed by over 0.05 eV in five (by up to 1.2 eV, or about 50%), and in a sixth only one of them found a minimum with the molecule whole. So a lower structure is missed in a few per cent or more. In 25 cases, 1.3 to 2 times the area moved the energy by 0.02 eV on average (1%), and 0.19 at most. On ten metallic faces two more held layers moved CO's and O's energies by 0.06 eV on average (2%), and by 0.13 at most.", "adsorption_energy_eV": {"r²SCAN+rVV10": -0.73, "rev-vdW-DF2": -0.59, "vdW-DF2": -0.38}, "agreement": "The 3 functionals agree on the sign. They span 0.35 eV, or 48% of r²SCAN+rVV10's value.", "lower_product_from_another_start": {"about": "So in r²SCAN+rVV10 the whole adsorbate is at best metastable. The barrier to this wasn't calculated and may be high, and other products may lie lower.", "binding": "It is split into ClSi (bonded to the surface's W) and 3 × Cl (bonded to the surface's W). Within the adsorbate 3 Si–Cl bonds opened.", "energy_from_the_same_zero_eV": {"r²SCAN+rVV10": -5.5, "rev-vdW-DF2": -5.02, "vdW-DF2": -3.92}}, "log10_of_the_desorption_rate_per_s": {"about": "Only an estimate, which takes the binding energy for the barrier. Its prefactor of 1e16 per second is assumed, and could be off by two or three powers of ten. Each 0.1 eV of error in the energy is about another, and r²SCAN+rVV10 mostly binds too strongly, so the true rate is probably higher, and may lie outside the range. A reaction may come first.", "150 °C": {"r²SCAN+rVV10": 7, "range_over_the_functionals": [7, 11]}, "300 °C": {"r²SCAN+rVV10": 10, "range_over_the_functionals": [10, 13]}}, "in_r²SCAN+rVV10": {"geometry": {"about": "A bond here is a distance within 0.4 Å of the sum of two covalent radii, or 0.3 Å with H.", "binding": "3 of its Cl are each bonded to 1 W of the surface.", "bonds_to_the_surface": {"adsorbate Cl (which had bonds to 1 Si) to surface W": {"ang": [2.79, 2.79, 2.83], "bond_index_ICOBI": [0.17, 0.17, 0.16]}}, "height_of_its_lowest_Cl_over_the_outermost_W_ang": 2.82, "its_most_changed_bonds_free_and_adsorbed_ang": {"Si–Cl": [[2.022, 2.046], [2.022, 2.046], [2.022, 2.038], [2.022, 2.018]]}, "largest_move_in_the_slab_but_for_H_ang": {"W": 0.05}, "shortest_distance_to_its_periodic_images_ang": 7.65}, "parts_of_the_energy_eV": {"straining_the_slab": 0.07, "straining_the_adsorbate": 0.02, "joining_the_two_in_those_shapes": -0.82}, "rVV10's_term_within_the_whole_eV": -0.56, "bader_charges_e": {"net_on_the_adsorbate's_atoms": -0.13, "at_its_closest_bonds_before_and_after": {"adsorbate Cl (which had bonds to 1 Si)": [-0.76, -0.78], "surface W": [-0.06, 0.04]}}, "dipole_of_the_free_adsorbate_debye": 0.0, "work_function_clean_and_covered_eV": [4.99, 4.03], "d_band_centre_of_the_clean_site_from_the_fermi_level_eV": {"W": 0.0}, "vibrations": {"about": "Harmonic and unscaled. The slab is fixed but for atoms bonded to the adsorbate (unless 6.5 or more times as heavy as their partner), so some modes are partly the slab's. The zero-point change is with all of it fixed. The adsorbed list has only modes with over 12% of their kinetic energy on the adsorbate. Modes against the surface are rough, and those under 100 cm⁻¹ aren't listed.", "free_per_cm": [614, 611, 611, 416, 218, 218, 218, 145, 145], "adsorbed_per_cm": [601, 560, 558, 376, 203, 199, 188, 158, 153, 143, 136], "change_of_zero_point_energy_on_adsorption_eV": 0.01}, "structure": {"about": "In Å, from the slab's nearest atom, with z along the outward normal.", "cell_ang": [[10.951, 0.0, 0.0], [-3.65, 10.325, 0.0], [0.0, 0.0, 28.0]], "adsorbate": ["Si -1.52 -0.87 3.47", "Cl -1.73 -2.79 2.78", "Cl 0.21 -0.04 2.78", "Cl -3.09 0.24 2.79", "Cl -1.49 -0.89 5.49"], "nearest_atoms_of_the_slab": ["W 0.00 0.00 0.00", "W -1.84 -2.60 0.00", "W -2.77 0.00 -0.02", "W -3.67 2.59 -0.06", "W -5.51 -0.01 -0.06", "W 2.74 0.00 -0.06", "W -0.93 -5.18 -0.06", "W 0.92 -2.60 -0.08", "W -0.92 2.60 -0.06", "W -4.60 -2.60 -0.06"]}}, "as_the_other_functionals_relaxed_it": {"rev-vdW-DF2": {"lattice_longer_by_percent": 0.3, "bond_from_its_Cl_to_W_ang": 2.77}, "vdW-DF2": {"lattice_longer_by_percent": 2.7, "binding": "No atom of it is within bonding distance of the surface, and it has no ordinary hydrogen bond.", "distance_from_its_Cl_to_W_ang": 3.81}}, "orbital_levels_from_the_vacuum_eV": {"about": "An empty level within 1.2 eV of the vacuum is left out.", "r²SCAN+rVV10": {"free_adsorbate": {"highest_filled": -8.47, "lowest_empty": -1.39}}}, "runs_below": "They are those on the slab with its adsorbate, and any that ran out of memory. The references' had like inputs, and are left out with their warnings. The first steps were stopped after six on purpose, which the DFT code can call a failure.", "run_times": ["relaxations with a learned potential, and not DFT, 2 runs (69 atoms): 1 to 11 s each on one shared H100.", "anneals by molecular dynamics, and relaxations with a learned potential, and not DFT (69 atoms): 14 s on one shared H100.", "search for poses with the learned potential PET-MAD-S 1.6.0 and D3 (69 atoms): 712 s on 16 vCPUs (AMD EPYC).", "r²SCAN+rVV10 first steps from several poses in the DFT code, 4 runs (69 atoms): 280 to 1,507 s each on 8 vCPUs (AMD EPYC).", "r²SCAN+rVV10 relaxation, 4 runs (69 atoms): 300 to 691 s each on 8 vCPUs (AMD EPYC).", "r²SCAN+rVV10 forces at displaced structures, for vibrations, in the DFT code (69 atoms): 4,914 s on 8 vCPUs (AMD EPYC).", "run in the DFT code that needed more memory, 2 runs: 329 to 450 s each on 8 vCPUs (AMD EPYC).", "r²SCAN+rVV10 single point (69 atoms): 271 s on 16 vCPUs (AMD EPYC).", "r²SCAN+rVV10 single point (69 atoms): 339 s on 8 vCPUs (AMD EPYC).", "rev-vdW-DF2 relaxation, 2 runs (69 atoms): 143 to 188 s each on 8 vCPUs (AMD EPYC).", "rev-vdW-DF2 single point, 2 runs (69 atoms): 74 to 77 s each on 8 vCPUs (AMD EPYC).", "vdW-DF2 relaxation, 2 runs (69 atoms): 451 to 1,298 s each on 8 vCPUs (AMD EPYC, Intel Xeon).", "vdW-DF2 single point, 2 runs (69 atoms): 51 to 65 s each on 16 vCPUs (AMD EPYC)."]}